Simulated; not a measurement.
{"material": "amorphous InGaZnO₄", "defect": "Se in place of In", "method": "These results are calculated by density functional theory, in the hybrid HSE06 unless a key names another functional. The film is modelled by 6 periodic cells, with no surface, which were chosen from 8 for a low energy and a wide gap. First the learned potential PET-MAD-S 1.6 quenched them from the melt at about 60 K/ps, with springs to keep hot anions from pairing. r²SCAN then aged each by keeping whichever of over 100 local disturbances lowered it, and r²SCAN+rVV10 relaxed it to zero stress. Plain r²SCAN then relaxed its atoms once more. Each site is a random In atom of a cell. The film only relaxes about the defect, and isn't melted or annealed with it, so an impurity that was there during growth may be bonded otherwise. Our plane-wave PAW DFT code relaxed each charge at fixed volume and spin, first in r²SCAN (500 eV) from distorted starts and from the neighbouring charges' structures, and then in HSE06 (450 eV) from the best of those, and at some sites also from the bond that two holes make in the cell with nothing added, at the k-point (¼, ¼, ¼), with Γ too for the band edges. Spin–orbit coupling and zero-point motion are left out. Charged cells have Kumagai and Oba's correction, and vertical levels that of Gake et al., both in our own code, with the film's dielectric constants from perturbation theory in r²SCAN, at Γ in one to three of its cells. A carrier that is trapped away from the defect gets a point charge of its own, even in a neutral cell. Where such a neutral has one pair and no spin, the defect's point charge is shifted by the dipole of the ions' moves. With a distant carrier the correction is rough, and can be off by more than the error stated below.", "known_error": "In our tests, mostly on vacancies, H and main-group guests in oxides and nitrides, a site's thermodynamic level in HSE06 moved by 0.05 eV in VASP at the same structures (root mean square), by 0.2 in a cell four times as large, and by 0.2 with 60% more starts, which moved a mean of six sites by 0.1. Most hardly moved, and a few by 1 eV or more. Those starts moved HSE06's vertical levels by 0.4 eV, and formation energies in both HSE06 and r²SCAN by 0.2, apart from two sites in Si₃N₄. Where we compared them, HSE06's gaps of such cells lay from about 1.5 eV under measured ones (SiO₂ and AlN) to about 1 over (Nb₂O₅), so whether a level near an edge is in a real film's gap isn't settled.", "check_against_measurements": "In HSE06, eleven vertical levels in amorphous oxides were 0.9 eV from measured absorption, photoemission and detrapping energies (root mean square), which misses our bar of 0.6, though an absorption also has the attraction that these leave out. The error in a change was 1.2 eV, against 2.1 for predicting none. HSE06's thermodynamic levels in two silicate glasses failed against redox potentials in melts: under 80% of pairs were in order, and changes were worse than predicting none. A melt compensates each charge and these cells don't, and the errors follow the defect's charge, by about 1 eV for each unit.", "definitions": "A level is the Fermi level at which two relaxed charges are equal in energy, whatever barrier lies between them. A vertical level keeps the atoms of its first charge, and has no attraction between electron and hole. Each method's edges are its own highest filled and lowest empty levels of the same cell with nothing added. They can be tail states, and they and the film's own traps can lie on the miscoordinated atoms that a fast quench leaves. U is the level at which a charge gains an electron less that at which it loses one. It is given only at sites where every carrier is on or beside the defect, and the spin on the Se changes in both steps with no bond between anions made or broken, so its mean needn't be the difference of the mean levels. A carrier counts as spread if under about half of it lies in a sphere of 15 atoms' volume. So small a cell can't hold a shallow, hydrogen-like state. A state with no unpaired electron is spin-restricted. Some vertical levels' final states were also tried with two unpaired electrons, of parallel or opposed spins, and the lowest that is on or beside the defect counts. Each method has its own state of each charge, which is the lowest that it found before any correction, except that one with a spread carrier has to be 0.7 eV lower to count, and one with a carrier trapped elsewhere 0.5 eV. Charges that weren't tried can be lower, as the film itself can trap further carriers. A bond is any contact within 0.45 Å of the covalent radii's sum that no third atom bridges at over 80°. But two cations, or two anions, that have two N or O neighbours in common count as bonded only if they share a filled orbital near the gap. Formation energies have the Fermi level at the method's own valence edge, and exchange atoms with trigonal Se and tetragonal In. They leave out what the glass itself gained, where undoing the defect shows a gain. If the Se held all the change, its formal valence would be the charge plus 3.", "charges_tried": ["+3", "+2", "+1", "0"], "sites": 6, "levels": [{"charges": "+3/+2", "above_valence_edge_in_hse06_ev": {"mean": 1.52, "standard_deviation": 0.37, "sites": 6}, "below_conduction_edge_in_hse06_ev": {"mean": 1.17, "standard_deviation": 0.35, "sites": 6}, "above_valence_edge_by_site_in_hse06_ev": [1.54, 1.95, 1.08, 1.95, 1.2, 1.41], "above_valence_edge_where_all_carriers_are_on_or_beside_the_defect_in_hse06_ev": {"mean": 1.66, "standard_deviation": 0.36, "sites": 4}, "above_valence_edge_in_r2scan_ev": {"mean": 0.36, "standard_deviation": 0.38, "sites": 6}, "notes_on_hse06": ["At 1 of the 6 sites a carrier lies mainly on the film's atoms beyond the defect's first neighbours at charge +3, in a trap that the film has anyway or that the defect made.", "At 1 of the 6 sites the spin changes on the atoms beside the Se, and hardly on the Se itself.", "At 1 of the 6 sites a carrier lies mainly on the film's atoms beyond the defect's first neighbours at charge +3 and +2, in a trap that the film has anyway or that the defect made."]}, {"charges": "+2/+1", "above_valence_edge_in_hse06_ev": {"mean": 0.47, "standard_deviation": 0.28, "sites": 6}, "below_conduction_edge_in_hse06_ev": {"mean": 2.22, "standard_deviation": 0.28, "sites": 6}, "above_valence_edge_by_site_in_hse06_ev": [0.7, 0.1, 0.24, 0.82, 0.63, 0.35], "above_valence_edge_where_all_carriers_are_on_or_beside_the_defect_in_hse06_ev": {"mean": 0.5, "standard_deviation": 0.31, "sites": 5}, "above_valence_edge_in_r2scan_ev": {"mean": -0.28, "standard_deviation": 0.23, "sites": 6}, "notes_on_hse06": ["At 1 of the 6 sites the spin changes on the atoms beside the Se, and hardly on the Se itself.", "At 1 of the 6 sites a carrier lies mainly on the film's atoms beyond the defect's first neighbours at charge +2, in a trap that the film has anyway or that the defect made."]}, {"charges": "+1/0", "above_valence_edge_in_hse06_ev": {"mean": 3.32, "standard_deviation": 0.31, "sites": 6}, "below_conduction_edge_in_hse06_ev": {"mean": -0.63, "standard_deviation": 0.35, "sites": 6}, "above_valence_edge_by_site_in_hse06_ev": [2.83, 3.2, 3.71, 3.21, 3.44, 3.5], "above_valence_edge_in_r2scan_ev": {"mean": 2.3, "standard_deviation": 0.29, "sites": 6}, "notes_on_hse06": ["At all 6 sites it lies above the conduction edge, so charge 0 is at best metastable."]}, {"charges": "+3/+1", "above_valence_edge_in_hse06_ev": {"mean": 1.0, "standard_deviation": 0.24, "sites": 6}, "below_conduction_edge_in_hse06_ev": {"mean": 1.69, "standard_deviation": 0.23, "sites": 6}, "above_valence_edge_by_site_in_hse06_ev": [1.12, 1.02, 0.66, 1.38, 0.91, 0.88], "above_valence_edge_where_all_carriers_are_on_or_beside_the_defect_in_hse06_ev": {"mean": 1.11, "standard_deviation": 0.2, "sites": 4}, "above_valence_edge_in_r2scan_ev": {"mean": 0.04, "standard_deviation": 0.25, "sites": 6}, "notes_on_hse06": ["At 2 of the 6 sites a carrier lies mainly on the film's atoms beyond the defect's first neighbours at charge +3, in a trap that the film has anyway or that the defect made."]}], "vertical_levels": [{"from_charge": "+2", "to_charge": "+3", "above_valence_edge_in_hse06_ev": {"mean": -0.66, "standard_deviation": 0.25, "sites": 3}, "below_conduction_edge_in_hse06_ev": {"mean": 3.29, "standard_deviation": 0.29, "sites": 3}, "above_valence_edge_by_site_in_hse06_ev": [-0.54, -0.95, null, null, -0.48, null], "notes_on_hse06": ["At 3 of the 6 sites it lies within the valence band.", "At 3 of the 6 sites there is no value, as a carrier lay away from the defect, the orbital nearest the gap wasn't the defect's, the changed state wasn't found on it, or a calculation failed. Any mean leaves such sites out."]}, {"from_charge": "+2", "to_charge": "+1", "above_valence_edge_in_hse06_ev": {"mean": 1.67, "standard_deviation": 0.27, "sites": 5}, "below_conduction_edge_in_hse06_ev": {"mean": 1.01, "standard_deviation": 0.28, "sites": 5}, "above_valence_edge_by_site_in_hse06_ev": [1.9, 1.38, 1.36, 1.82, 1.87, null], "notes_on_hse06": ["At 1 of the 6 sites there is no value, as a carrier lay away from the defect, the orbital nearest the gap wasn't the defect's, the changed state wasn't found on it, or a calculation failed. Any mean leaves such sites out."]}, {"from_charge": "+1", "to_charge": "+2", "above_valence_edge_in_hse06_ev": {"mean": -0.34, "standard_deviation": 0.1, "sites": 3}, "below_conduction_edge_in_hse06_ev": {"mean": 3.03, "standard_deviation": 0.05, "sites": 3}, "above_valence_edge_by_site_in_hse06_ev": [-0.28, null, null, -0.28, -0.46, null], "notes_on_hse06": ["At 3 of the 6 sites it lies within the valence band.", "At 3 of the 6 sites there is no value, as a carrier lay away from the defect, the orbital nearest the gap wasn't the defect's, the changed state wasn't found on it, or a calculation failed. Any mean leaves such sites out."]}, {"from_charge": "0", "to_charge": "+1", "above_valence_edge_in_hse06_ev": {"mean": 0.76, "standard_deviation": 0.33, "sites": 6}, "below_conduction_edge_in_hse06_ev": {"mean": 1.93, "standard_deviation": 0.41, "sites": 6}, "above_valence_edge_by_site_in_hse06_ev": [0.4, 0.95, 1.17, 0.67, 1.0, 0.38]}], "u_by_charge_in_hse06_ev": {"+2": {"mean": -1.09, "standard_deviation": 0.68, "sites": 3}, "+1": {"mean": 2.88, "standard_deviation": 0.57, "sites": 4}}, "states_in_hse06": [{"charge": "+3", "sites_by_where_its_carriers_lie": {"on or beside the defect": 4, "some trapped elsewhere in the film": 2}, "sites_where_it_is_the_lowest_of_the_charges_tried_somewhere_in_the_gap": 6, "sites_by_unpaired_electrons": {"0": 6}, "sites_with_a_new_bond_between_anions": {"O–O": 2}, "the_guests_spin_and_bonds_are_of": "the 4 of these sites with no carrier elsewhere", "bonds_of_the_added_Se": {"O": {"mean_number": 4.5, "mean_length_angstrom": 1.71}}, "formation_energy_in_r2scan_ev": {"mean": 1.93, "standard_deviation": 0.51, "sites": 6}}, {"charge": "+2", "sites_by_where_its_carriers_lie": {"on or beside the defect": 5, "some trapped elsewhere in the film": 1}, "sites_where_it_is_the_lowest_of_the_charges_tried_somewhere_in_the_gap": 0, "sites_by_unpaired_electrons": {"1": 6}, "sites_by_element_with_most_spin": {"O": 5, "Se": 1}, "the_guests_spin_and_bonds_are_of": "the 5 of these sites with no carrier elsewhere", "spin_on_the_added_Se_where_the_state_has_unpaired_electrons": {"mean": 0.18, "standard_deviation": 0.06, "sites": 5}, "bonds_of_the_added_Se": {"O": {"mean_number": 3.8, "mean_length_angstrom": 1.79}}, "formation_energy_in_r2scan_ev": {"mean": 2.3, "standard_deviation": 0.25, "sites": 6}}, {"charge": "+1", "sites_by_where_its_carriers_lie": {"on or beside the defect": 6}, "sites_where_it_is_the_lowest_of_the_charges_tried_somewhere_in_the_gap": 6, "sites_by_unpaired_electrons": {"0": 6}, "bonds_of_the_added_Se": {"O": {"mean_number": 3.2, "mean_length_angstrom": 1.76}}, "formation_energy_in_r2scan_ev": {"mean": 2.02, "standard_deviation": 0.27, "sites": 6}}, {"charge": "0", "sites_by_where_its_carriers_lie": {"on or beside the defect": 6}, "sites_where_it_is_the_lowest_of_the_charges_tried_somewhere_in_the_gap": 0, "sites_by_unpaired_electrons": {"1": 6}, "sites_by_element_with_most_spin": {"Se": 6}, "spin_on_the_added_Se_where_the_state_has_unpaired_electrons": {"mean": 0.59, "standard_deviation": 0.02, "sites": 6}, "bonds_of_the_added_Se": {"O": {"mean_number": 2.0, "mean_length_angstrom": 1.76}}, "formation_energy_in_r2scan_ev": {"mean": 4.32, "standard_deviation": 0.36, "sites": 6}}], "film": {"cells": 6, "atoms_in_a_cell": {"Ga": 15, "In": 15, "O": 60, "Zn": 15}, "atoms_of_all_its_cells_by_number_of_bonds_in_r2scan": {"Ga": {"4": 48, "5": 37, "6": 5}, "In": {"5": 43, "6": 47}, "O": {"2": 1, "3": 147, "4": 210, "5": 2}, "Zn": {"3": 1, "4": 60, "5": 28, "6": 1}}, "density_in_r2scan_rvv10_g_per_cm3": 6.09, "static_dielectric_constant_in_r2scan": 12.78, "electronic_dielectric_constant_in_r2scan": 4.14, "gap_in_hse06_ev": 2.69, "gap_in_r2scan_ev": 1.5, "cells_found_to_trap_one_hole_stably_with_nothing_added_in_hse06": "6 of 6", "level_of_that_hole_above_valence_edge_in_hse06_ev": {"mean": 0.62, "standard_deviation": 0.11, "sites": 6}, "cells_found_to_trap_one_electron_stably_with_nothing_added_in_hse06": "0 of 6"}, "run_times": ["a batch of r²SCAN relaxations in our DFT code, 186 runs (105 atoms): 16 to 1,988 s each on 16 vCPUs (AMD EPYC, Intel Xeon).", "a batch of r²SCAN single points in our DFT code, 6 runs (105 atoms): 10 to 14 s each on 16 vCPUs (AMD EPYC).", "a batch of HSE06 relaxations in our DFT code, 49 runs (105 atoms): 91 to 1,664 s each on 16 vCPUs (AMD EPYC, Intel Xeon).", "a batch of HSE06 single points in our DFT code, 12 runs (105 atoms): 35 to 930 s each on 16 vCPUs (AMD EPYC).", "a further HSE06 single point in our DFT code, 2 runs (105 atoms): 500 to 619 s each on 8 vCPUs (Intel Xeon).", "a further HSE06 relaxation in our DFT code, 4 runs (105 atoms): 136 to 759 s each on 16 vCPUs (Intel Xeon).", "a further r²SCAN relaxation in our DFT code, 2 runs (105 atoms): 65 to 97 s each on 16 vCPUs (Intel Xeon)."]}